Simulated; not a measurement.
{"formula": "AuSn4Te2Se", "space_group": "P2/m", "property": "Bader charges", "method": {"name": "r²SCAN+rVV10, with Bader's analysis of the density", "program": "our DFT code", "known_error": "In our tests on over 100 crystals, our DFT code's and VASP's mean charges of an element differed by 0.01 e in the median, and by about 0.3 e at most, in perchlorates, where our DFT code's match a calculation with all the electrons."}, "notes": ["Sites are numbered by element in the order of the structure's list, and are given only where an element's atoms differ by 0.05 e or more.", "A Bader charge is not an oxidation state: in a salt it's usually smaller, and in an alloy it also counts how the atoms share the space.", "Our own script averages the atoms' charges, and gives any maximum of the density on a bond between two like atoms of a non-metal or metalloid to those atoms.", "Electrons between the atoms, as in an electride, count as an atom's unless the density has a maximum there.", "The values leave out spin–orbit coupling."], "values": {"mean_charges_e": {"Au": -0.86, "Sn": 0.73, "Te": -0.6, "Se": -0.88}, "charges_of_unlike_sites_e": {"Te1": -0.66, "Te2": -0.53}, "mean_basin_volumes_Å3": {"Au": 27.1, "Sn": 23.3, "Te": 34.9, "Se": 28.2}}, "structure": {"cell": {"a": 7.374, "b": 4.189, "c": 7.46, "beta": 108.6}, "sites": [["Au", "1a", 0, 0, 0], ["Sn", "2m", 0.2225, 0, 0.7539], ["Sn", "2n", 0.2184, 0.5, 0.2318], ["Te", "1e", 0.5, 0.5, 0], ["Te", "1g", 0.5, 0, 0.5], ["Se", "1f", 0, 0.5, 0.5]], "relaxed_in": "r²SCAN+rVV10", "starting_structure": "a calculated one from the Alexandria database"}, "ground_state": {"method": "r²SCAN+rVV10", "program": "our DFT code", "energy_above_hull_meV_per_atom": 52, "magnetic_order": "none"}, "run_times": {"this_property": ["Our DFT code, r²SCAN+rVV10 single point with Bader charges (8 atoms, 384 k-points): 15 s on 16 vCPUs (AMD EPYC)."]}}